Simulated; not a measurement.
{"title": "Selective deposition: MoCl₅ [molybdenum pentachloride] on a layer of the inhibitor acetone on bare TiN(100)", "layer": {"each_molecule_binds_by": "acetone → C₃H₅O* + ½ H₂", "molecules_in_the_full_cell": 6, "molecules_per_nm2": 3.4, "note": "The layer is taken as given here, whether or not it would form and last at a process's temperature."}, "notation": "A star marks what is bound to the surface, and an inhibitor's group is written as its formula in square brackets.", "series": [{"series": "Selective deposition: MoCl₅ [molybdenum pentachloride] on a layer of acetone on each surface", "what_changes": "the surface"}, {"series": "Selective deposition: each precursor on a layer of acetone on bare TiN(100)", "what_changes": "the precursor"}, {"series": "Selective deposition: MoCl₅ [molybdenum pentachloride] on a layer of each inhibitor on bare TiN(100)", "what_changes": "the inhibitor"}], "method": {"slab": "The slab was cut from the bulk crystal, with 4 atomic layers. The lowest 2 are held at the bulk's places. Its pattern was then repeated in a wider cell. Learned potentials proposed the layer's packing. For this record DFT relaxed all but the 80 held atoms of the slab's 214 (Ti₈₀C₁₈H₃₀N₈₀O₆), in a periodic cell of 13.36 by 13.36 Å at 90° (1.78 nm²) that is 27.5 Å high. Those atoms and that height are the full layer's.", "dft": "Plane-wave PAW DFT, with a cutoff of 540 eV (around which the plane waves fade out), a 2×2 mesh of k-points shifted from Γ by 0.5 and 0.5 of a step, Gaussian smearing of 0.2 eV and a dipole correction. Each gas is one molecule in a box, at the same cutoff. Structures were converged on r²SCAN+rVV10's own forces, to 0.05 eV/Å, or at worst 0.1, unless a doubt says otherwise, by our optimiser, in which a learned potential only chooses the next point. Each energy is then a single point with a search for lower electronic states, magnetic ones included. The values in optB88-vdW and rev-vdW-DF2 are such single points on r²SCAN+rVV10's structures, and not those methods' own minima or saddles.", "search": "The structures were proposed by the potential PET-MAD (PET-MAD-S 1.6, learned from r²SCAN without spin), with D3(BJ) added. For binding, the whole precursor was dropped on the layer from up to 26 starts, and the lowest were briefly annealed with the layer. A reaction's own start counts as bound too, unless the potential's way in to it has a hump that would hinder it. A lower start behind such a hump is noted, or listed as a reaction if it binds by over 1.8 eV. Each search's energies count from the lowest, in DFT, of a few forms of the layer alone, among them any lower one that it had itself made. These reactions were searched, unless a note says otherwise: the sort that is fastest on the clean face and up to two others, at the roomiest places that the layer leaves, and the likeliest of a few sorts of attack on the inhibitor. For each, the precursor was lowered into the layer from up to 26 starts, held with its bonds half made, and annealed. The lowest structures were climbed to saddles, or scanned along those bonds. Where the top was low, the precursor was also drawn back out by stages, to look for a higher point on its way in. DFT then converged the best path's top and its products, but didn't follow the path between them. A saddle has a negative curvature in DFT along the reacting bonds, and may have soft unstable motions besides. Where none was reached, the top is a structure that springs held, without the springs' energy, which can lie above or below the true saddle. Where the way in has a top too, the values are for the one whose free energy at 500 K is estimated to be higher, and each rate takes whichever is higher by its own method and temperature. A second learned potential also annealed some of the best structures, and its structure is used where DFT found that clearly lower. A lower pose or path, or another reaction altogether, may exist.", "warnings": "The optimiser's points go through the program's interface for dynamics, which can warn of a trajectory's energy whenever the search jumps to an unrelated structure. A real change of electronic state at a given structure shows against its single point, and is then listed as a doubt.", "states": "All of these are r²SCAN+rVV10's, unless a key names another method. An atom's number is its place in the cell, and a bonded neighbour is any atom within about 1.3 times the sum of the covalent radii, which at a saddle can be a mere contact. Energies count from the surface before the step, with any arriving gas far away. Atoms' moments are Hirshfeld's. The dipole is the whole cell's, and is positive where its positive end is on top. The room above a site is the mean distance to the inhibitors' nearest heavy atom from points 1.5, 3 and 4.5 Å above it, each counted up to 6 Å. Positions are those of the precursor and the atoms that hold it, with the vacuum along +z.", "rates": "Rates are by transition-state theory, from each named method's energies on r²SCAN+rVV10's structures, with a value for each temperature. The spread is the range of the methods' logarithms. rev-vdW-DF2 and optB88-vdW are close kin, so their agreement shows little. Gases are ideal, with their translation, rigid rotation, symmetry number and spin. Vibrations from the clean face are r²SCAN+rVV10's harmonic ones for the same sort of state without the inhibitor, so they leave out any entropy that crowding takes. Estimated vibrations come from a rule of ours, which turns a gas's rigid motions into soft vibrations and is fitted to calculated ones, so their prefactors are only typical ones. On 919 calculated states, most of them outside that fit, it misses the free energy's thermal part by 12% on average (about 13-fold in a rate at 280 °C), and by far more with bulky ligands, so it's shifted to match a like calculated state where there is one. Every site is taken to cover 0.2 nm², to match the calculated one, to ignore its neighbours and to trap each molecule that strikes it while it's empty. Desorption follows from that by detailed balance. “At once” marks a constant over kT/h, about 10¹³ s⁻¹, where this theory fails and no spread is given. A reaction's rate is how fast an unreacted site is converted for good, if that were its only reaction. A product can fall back until its by-product leaves, or until a further step uses it up, which is assumed to take a second. Only the time that a site spends unreacted is counted, so a rate can exceed that step's. The rate includes the wait for a molecule, so it can't exceed the collisions, and methods that all reach that limit may still differ on the barrier. Tunnelling, other conformers and a weakly bound molecule's free gliding are left out, so the spread isn't the whole error. These are single steps on an ideal face, and not rates of growth."}, "known_errors": ["This method's transition states missed our check against measurements: r²SCAN+rVV10 put 18 of 19, mostly of small molecules on silicon and metals, lower against the gas than experiments do, and was off by 0.38 eV on average (76% of their mean size, or 3.7 decades in a rate at 250 °C), and rev-vdW-DF2 by 0.30 eV (59%). A second check judged r²SCAN+rVV10's mean errors by pass marks that we fixed beforehand. Its measurements are mostly of small molecules, and its desorptions mostly of weakly bound ones, near 200 K. The 55 free-energy barriers to desorption from metals were 22% off, mostly too high, which passes, but is no better than guessing one value for all (rev-vdW-DF2 was 30% off, mostly too low, and misses). Without Au and Ag r²SCAN+rVV10's error is 32%, which would miss. The 31 on bare oxides and graphite were 18% off, which passes (rev-vdW-DF2 was 29% off, and misses). The 20 prefactors of desorption were 1.5 decades off, mostly too high, which only just passes, but is no better than guessing one value for all. The 16 free-energy barriers to a first reaction on metals were 26% off, mostly too low, which misses (rev-vdW-DF2 was 26% off, mostly too low, and misses). The 14 free-energy barriers to a layer's decomposition on metals were 51% off, mostly too high, which misses, and is no better than guessing one value for all (rev-vdW-DF2 was 50% off, and misses). The worst was four times too high, in a perfect layer that left its fragments no free site, and 3 more layers gave no value. The 10 chances that a precursor reacts at a collision were 4.2 decades off, too high in 8, which misses, and is no better than guessing one value for all (rev-vdW-DF2 was 4.0 decades off, too high in 8, and misses). About half of those references are our estimates from the dose that saturates a face, whereas the calculation is for its best site. The 12 chances that H₂ or CH₄ reacts at a collision with a metal were 1.6 decades off, too high in 12, which passes (rev-vdW-DF2 was 1.0 decades off, too high in 10, and passes). The 43 full layers' densities were 27% off, which misses. On metals the outcome was right for 42 of 43 molecules that react on heating, and 18 of 27 that leave whole, which misses. Another 5 of its slowest cases hadn't ended. No rate was checked for a precursor of Mo, Ru or Hf, on a native oxide, or for any precursor on a layer.", "The layer is one packing in a small periodic cell, on an ideal slab, and a missing molecule repeats in every cell. A real layer has a range of gaps, and boundaries and dirt, and can spread aside to make room. A co-reactant can also change it, as by hydrolysing a silane's remaining ligands. So these numbers don't say whether a real film grows. No barrier in a layer has been checked against a measurement.", "Forty cases on layers were searched again, from another seed and with twice the effort. In r²SCAN+rVV10, 76 bound states moved by 0.06 eV on average (5% of the binding), and three were lower by 0.2 to 0.9 eV. 126 reactions' tops moved by 0.15 eV (13% of their mean distance from the gas's level): 12 were lower by 0.2 to 1.3 eV, and 14 higher by 0.2 to 1.0. So the fastest rate at 250 °C moved over a hundredfold on 17 of 75 faces. Both searches share their potentials and their rules for sites, and can miss the same path.", "Outside the rates, energies are electronic ones, extrapolated to no smearing, with no zero-point, thermal or entropy terms and no spin–orbit coupling. They hold for this slab and coverage, and the slab's size wasn't varied for this case.", "These are calculated steps on ideal slabs, and no forecast of whether or where a film grows, even where the methods agree. A rule that we built on such steps called 22 of 50 published cases of selective deposition rightly (44%), where always saying “no selectivity” gets 25."], "on_the_full_layer": {"the_layer_alone": {"room_above_the_roomiest_site_Å": 2.7, "work_function_eV": 3.29, "dipole_e_Å": -0.77}, "binding": {"value": {"quantity": "adsorption energy of the whole precursor, which is negative where it binds", "eV": {"r²SCAN+rVV10": -2.95, "optB88-vdW": -2.37, "rev-vdW-DF2": -2.08}, "agreement": "The slab's 3 methods with dispersion agree on the sign, and span 0.87 eV, or 29% of r²SCAN+rVV10's value."}, "held_by": "bonding of its Cl to the face's Ti and bonding of its Mo to an inhibitor's C", "shortest_distances_Å": {"its Mo to an inhibitor's C": 2.37, "its Cl to the face's Ti": 2.44}, "height_of_its_Mo_above_the_undisturbed_layer's_highest_heavy_atom_Å": 0.6, "bader_charge_of_the_bound_molecule_e": -1.34}, "reactions": [{"sort": "scission of its Mo–Cl bond", "equation": "MoCl₅ → MoCl₄* + Cl*"}], "not_searched": ["No further reaction was searched, since in the learned potential the precursor reacts freely with the face itself."], "rates": {"celsius": [250, 400, 550], "gas_pressure_Pa": 10, "log10_collisions_with_a_site_per_second": [4.1, 4.1, 4.0], "the_whole_molecule": {"vibrations": "estimated", "entropy_of_adsorption_J_per_mol_K_at_400_C_and_1_bar": -218, "desorption": {"log10_prefactor_per_second_at_400_C": 19.3, "arrhenius_activation_energy_eV_at_400_C": {"r²SCAN+rVV10": 2.87, "rev-vdW-DF2": 1.99, "optB88-vdW": 2.28}, "log10_rate_constant_per_second": {"r²SCAN+rVV10": [-8.4, -2.2, 1.7], "rev-vdW-DF2": [0.0, 4.3, 7.1], "optB88-vdW": [-2.7, 2.2, 5.3], "spread": [8.4, 6.5, 5.4]}}, "log10_share_of_sites_taken_if_it_did_not_react": {"r²SCAN+rVV10": [0.0, 0.0, 0.0], "rev-vdW-DF2": [0.0, -0.4, -3.0], "optB88-vdW": [0.0, 0.0, -1.3], "spread": [0.0, 0.4, 3.0]}}, "reactions": [{"equation": "MoCl₅ → MoCl₄* + Cl*"}]}}, "on_the_layer_with_one_molecule_missing": {"the_layer_alone": {"room_above_the_roomiest_site_Å": 3.4, "work_function_eV": 3.26, "dipole_e_Å": -0.73}, "binding": {"value": {"quantity": "adsorption energy of the whole precursor, which is negative where it binds", "eV": {"r²SCAN+rVV10": -4.32, "optB88-vdW": -3.8, "rev-vdW-DF2": -3.45}, "agreement": "The slab's 3 methods with dispersion agree on the sign, and span 0.87 eV, or 20% of r²SCAN+rVV10's value."}, "held_by": "bonding of its Cl to the face's Ti and bonding of its Mo to an inhibitor's O", "shortest_distances_Å": {"its Mo to an inhibitor's O": 2.22, "its Cl to the face's Ti": 2.45}, "height_of_its_Mo_above_the_undisturbed_layer's_highest_heavy_atom_Å": 0.3, "bader_charge_of_the_bound_molecule_e": -1.25}, "reactions": [{"sort": "scission of its Mo–Cl bond", "equation": "MoCl₅ → MoCl₄* + Cl*"}], "not_searched": ["No further reaction was searched, since in the learned potential the precursor reacts freely with the face itself."], "note_on_the_rates": "The bound precursor hardly leaves at these temperatures, so its metal is taken up however slowly it then reacts.", "rates": {"celsius": [250, 400, 550], "gas_pressure_Pa": 10, "log10_collisions_with_a_site_per_second": [4.1, 4.1, 4.0], "the_whole_molecule": {"vibrations": "estimated", "entropy_of_adsorption_J_per_mol_K_at_400_C_and_1_bar": -218, "desorption": {"log10_prefactor_per_second_at_400_C": 19.3, "arrhenius_activation_energy_eV_at_400_C": {"r²SCAN+rVV10": 4.24, "rev-vdW-DF2": 3.36, "optB88-vdW": 3.71}, "log10_rate_constant_per_second": {"r²SCAN+rVV10": [-21.6, -12.4, -6.7], "rev-vdW-DF2": [-13.1, -5.9, -1.3], "optB88-vdW": [-16.5, -8.5, -3.5], "spread": [8.5, 6.5, 5.4]}}, "log10_share_of_sites_taken_if_it_did_not_react": {"r²SCAN+rVV10": [0.0, 0.0, 0.0], "rev-vdW-DF2": [0.0, 0.0, 0.0], "optB88-vdW": [0.0, 0.0, 0.0], "spread": [0.0, 0.0, 0.0]}}, "reactions": [{"equation": "MoCl₅ → MoCl₄* + Cl*"}]}}, "run_times": ["annealing of the layer with the learned potential PET-MAD and D3(BJ), 2 runs (205 to 214 atoms): 758 to 790 s each on 16 vCPUs (AMD EPYC).", "search for the precursor's poses on the layer with the learned potential PET-MAD and D3(BJ), 2 runs (211 to 220 atoms): 961 to 1,159 s each on 16 vCPUs (AMD EPYC).", "search for the precursor's reaction in the layer with the learned potential PET-MAD and D3(BJ), 2 runs (211 to 220 atoms): 3,307 to 3,781 s each on 16 vCPUs (AMD EPYC).", "r²SCAN+rVV10 relaxation of a molecule in the DFT code, with the learned potential PET-MAD choosing the steps (6 atoms): 104 s on 8 vCPUs (AMD EPYC).", "r²SCAN+rVV10 single point of a molecule in the DFT code, with a search for lower electronic states (6 atoms): 59 s on 8 vCPUs (AMD EPYC).", "r²SCAN+rVV10 relaxation, with the learned potential PET-MAD choosing the steps, 5 runs (211 to 220 atoms): 888 to 1,536 s each on 32 vCPUs (AMD EPYC, Intel Xeon).", "anneals by molecular dynamics, and relaxations with a learned potential, and not DFT, 5 runs (211 to 220 atoms): 81 to 223 s each on one shared H100.", "r²SCAN+rVV10 single point, with a search for lower electronic states, 6 runs (211 to 220 atoms): 396 to 856 s each on 32 vCPUs (AMD EPYC, Intel Xeon).", "r²SCAN+rVV10 relaxation, with the learned potential PET-MAD choosing the steps, 4 runs (205 to 214 atoms): 110 to 963 s each on 16 vCPUs (AMD EPYC, Intel Xeon).", "r²SCAN+rVV10 single point, with a search for lower electronic states, 2 runs (205 to 214 atoms): 1,551 to 4,732 s each on 16 vCPUs (AMD EPYC, Intel Xeon).", "r²SCAN+rVV10 search for a saddle in the DFT code, with the learned potential PET-MAD choosing the steps, 4 runs (211 to 220 atoms): 2,051 to 4,335 s each on 32 vCPUs (AMD EPYC).", "rev-vdW-DF2 single point, with a search for lower electronic states, 2 runs (205 to 214 atoms): 463 to 1,142 s each on 16 vCPUs (AMD EPYC, Intel Xeon).", "optB88-vdW single point, with a search for lower electronic states, 2 runs (205 to 214 atoms): 1,189 to 2,125 s each on 16 vCPUs (Intel Xeon).", "rev-vdW-DF2 single point of a molecule in the DFT code, with a search for lower electronic states (6 atoms): 35 s on 8 vCPUs (AMD EPYC).", "optB88-vdW single point of a molecule in the DFT code, with a search for lower electronic states (6 atoms): 36 s on 8 vCPUs (AMD EPYC).", "rev-vdW-DF2 single point, with a search for lower electronic states, 6 runs (211 to 220 atoms): 224 to 1,038 s each on 32 vCPUs (AMD EPYC, Intel Xeon).", "optB88-vdW single point, with a search for lower electronic states, 6 runs (211 to 220 atoms): 205 to 613 s each on 32 vCPUs (AMD EPYC, Intel Xeon)."]}